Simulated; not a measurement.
{"formula": "In4GaBi", "space_group": "P4/mmm", "property": "relaxed structure and formation energy", "method": {"name": "r²SCAN", "program": "dft", "known_error": "On alloys and other crystals with few anions or none in our tests, it missed measured formation enthalpies by 0.05 eV per atom and volumes by 1.5% on average. Its competing phases and elements may have used any of our builds. Put on one zero, their energies agreed within 0.13 meV per atom in nine of ten, but about one magnetic run in fifty ended in another state."}, "notes": ["A learned potential took the relaxation's first steps, and DFT finished it. No distortion of lower symmetry was looked for, except any that an order of spins or orbitals brings, so the crystal may be unstable against one.", "The hull is built from a list of measured and predicted phases of these elements, in the same method. Most of those were relaxed by a learned potential and then loosely by DFT, which in a few left the potential's cell as it was.", "Without spin–orbit coupling, which lowers free atoms of Tl, Pb, Bi and Po, the cohesive energy is too high.", "The states at the Fermi level are averaged over about 0.1 eV.", "A label such as In1 counts that element's sites, in the structure's order.", "The formation energy is relative to tetragonal In, α-Ga and rhombohedral Bi.", "Our list of phases has no other structure of this formula, so none was compared."], "values": {"formation_energy_eV_per_atom": 0.084, "energy_above_hull_meV_per_atom": 122, "cohesive_energy_eV_per_atom": 2.37, "band_gap_eV": 0.0, "states_at_fermi_level_per_eV_per_atom": 0.44, "unenhanced_sommerfeld_coefficient_mJ_per_K2_per_mol_of_atoms": 1.04, "density_g_per_cm3": 7.81, "volume_Å3_per_atom": 26.16, "magnetic_order": "none", "formation_energy_with_spin_orbit_eV_per_atom": 0.077, "band_gap_with_spin_orbit_eV": 0.0, "states_at_fermi_level_with_spin_orbit_per_eV_per_atom": 0.42, "dimensions_of_bonding": 3, "is_polar": false, "nearest_neighbours_Å": {"In–In": 3.09, "In–Ga": 3.18, "In–Bi": 3.33}, "neighbours": {"In1": "1 Ga at 3.24 Å, 5 In (4 at 3.25 and 1 at 3.69 Å) and 4 Bi at 3.33 Å", "In2": "5 In (1 at 3.09 and 4 at 3.25 Å), 4 Ga at 3.18 Å and 1 Bi at 3.54 Å", "Ga": "10 In (8 at 3.18 and 2 at 3.24 Å)", "Bi": "10 In (8 at 3.33 and 2 at 3.54 Å)"}, "shortest_distances_of_other_pairs_Å": {"Ga–Ga": 3.93, "Bi–Bi": 3.93}, "lowest_mixture_of_other_formulas": [{"formula": "In", "space_group": "Cmce", "share_of_atoms": 0.5, "formation_energy_eV_per_atom": -0.019, "lies_below_the_elements_reference": true, "structure_is_by_analogy": true}, {"formula": "InBi", "space_group": "F-43m", "share_of_atoms": 0.333, "formation_energy_eV_per_atom": -0.087, "structure_is_from": "the Materials Project"}, {"formula": "Ga", "share_of_atoms": 0.167}], "energy_above_that_mixture_meV_per_atom": 122}, "structure": {"cell": {"a": 3.929, "c": 10.166}, "sites": [["In", "2g", 0, 0, 0.3186], ["In", "2h", 0.5, 0.5, 0.152], ["Ga", "1a", 0, 0, 0], ["Bi", "1d", 0.5, 0.5, 0.5]], "relaxed_in": "r²SCAN", "before_relaxation": {"source": "a calculated one from the Alexandria database", "space_group": "P4/mmm", "cell": {"a": 4.012, "c": 10.072}, "sites": [["In", "2g", 0, 0, 0.3203], ["In", "2h", 0.5, 0.5, 0.1567], ["Ga", "1a", 0, 0, 0], ["Bi", "1d", 0.5, 0.5, 0.5]]}}, "notes_on_the_results": {"notes": ["The values with spin–orbit coupling rest on a further run, with no atom moved. All the others leave it out. The coupling's change in the states at the Fermi level is only rough, above all near a band's edge, since its tetrahedra aren't corrected for the bands' curvature.", "The InBi in the mixture lies 63 meV per atom below a measured form, which is in space group P4/nmm (COD 9008957).", "No lower state came from starting with parallel or opposed spins."]}, "run_times": {"relaxation_and_ground_state": ["The learned potential PET-MAD, first guess at the structure, which DFT may not use (6 atoms): 11 s on 4 vCPUs (Intel Xeon).", "r²SCAN single point, 8 runs: from 6 s (6 atoms, 196 k-points, light settings) to 13 s (12 atoms, 98 k-points, spin-polarised, light settings) on 4 vCPUs (AMD EPYC), summing to 68 s.", "r²SCAN single point (12 atoms, 128 k-points, spin-polarised, light settings): 8 s on 16 vCPUs (AMD EPYC).", "r²SCAN relaxation (6 atoms, 256 k-points, 8 steps): 19 s on 4 vCPUs (AMD EPYC).", "r²SCAN relaxation (6 atoms, 588 k-points, 6 steps): 13 s on 16 vCPUs (AMD EPYC).", "r²SCAN single point with band energies (6 atoms, 294 k-points, bands at 149 k-points): 12 s on 4 vCPUs (AMD EPYC).", "r²SCAN single point with density of states (6 atoms, 128 k-points, 1,024-point k-mesh for the density of states): 14 s on 4 vCPUs (AMD EPYC).", "r²SCAN+SOC single point with density of states (6 atoms, 128 k-points, 1,024-point k-mesh for the density of states): 16 s on 16 vCPUs (AMD EPYC).", "Together these used 18 vCPU-minutes."]}}